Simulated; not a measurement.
{"formula": "LaMnIrGe2", "space_group": "I-4m2", "property": "surface energy and work function", "of": {"face": "(1 0 3)", "terminations": ["Ir, with Ge at 0.31 Å beneath it as cut", "Mn, with Ge at 0.30 Å beneath it as cut"]}, "method": {"name": "r²SCAN on a slab", "program": "dft", "known_error": "In our r²SCAN tests on four faces of Fe and Ni, work functions were 0.25 to 1.0 eV too low, and Fe's mean surface energy matched measurement; other magnets' are untested."}, "notes": ["The slab was started in the crystal's magnetic order, and no other was tried at the face.", "The surface stress is rough: in our test on one face of a metal, it went from 0.8 to 1.9 N/m with the mesh and the thickness.", "The moments are sizes, for each element's outermost atoms, however deep those lie. Each is within a sphere whose radius is about 0.4 of its atom's shortest bond, so a change in that bond at the face changes the value by that alone.", "The cut breaks 11.6 La–Ge (3.21 to 3.22 Å), 8.7 La–Ir (3.42 to 3.45 Å), 8.7 La–Mn (3.43 to 3.44 Å), 5.8 Mn–Ir (2.93 Å), 2.9 Ge–Ge (2.64 Å), 2.9 Ir–Ge (2.51 Å) and 2.9 Mn–Ge (2.51 Å) bonds per nm², for the two new faces together.", "The slab's two sides differ, so its energy and stress are their means, and any pair of numbers is in the order of the terminations.", "The slab is bare and stoichiometric. A learned potential (PET-OMat) chose its cut and starting positions, from which r²SCAN relaxed it, with its middle held. A reconstruction may have been missed, and no other thickness was tried.", "The values leave out spin–orbit coupling.", "The remaining notes are on the crystal's structure and ground state.", "r²SCAN can give a metal moments that are too large, or that the real one lacks, and can choose the wrong order."], "caution": "The crystal's structure or ground state is in some doubt; see the notes after the results.", "values": {"mean_surface_energy_J_per_m2": 1.14, "work_function_eV": [4.11, 3.51], "mean_tensile_surface_stress_averaged_over_directions_N_per_m": 0.3, "outer_atoms_move_out_from_slab_middle_A": [{"Ir": -0.59}, {"Mn": -0.27}], "moment_within_spheres_of_topmost_atoms_μB": [{"Mn": 3.54}, {"Mn": 3.86}], "their_moment_within_spheres_in_the_crystal_μB": [{"Mn": 3.57}, {"Mn": 3.57}]}, "structure": {"cell": {"a": 4.147, "c": 10.955}, "sites": [["La", "2a", 0, 0, 0], ["Mn", "2c", 0, 0.5, 0.25], ["Ir", "2d", 0, 0.5, 0.75], ["Ge", "4e", 0, 0, 0.3793]], "relaxed_in": "r²SCAN", "starting_structure": "a calculated one from the Alexandria database", "slab": {"atoms": 20, "thickness_A": 11.0, "surface_cell": {"a": 4.15, "b": 8.54, "gamma": 104.1}}}, "ground_state": {"method": "r²SCAN", "program": "dft", "energy_above_hull_meV_per_atom": 0, "magnetic_order": "antiferromagnetic"}, "notes_on_the_results": {"notes": ["Another cut of this face gives 1.17 J/m², as the mean of its two sides.", "The remaining notes are on the crystal's structure and ground state.", "In its magnetic order, a distortion shifts atoms by up to 0.01 Å, which is averaged out in the structure that is given."]}, "run_times": {"this_property": ["The learned potential PET-OMat, first guess at the structure, which DFT may not use (10 atoms): 9 s on 4 vCPUs (AMD EPYC).", "The learned potential PET-OMat, screening and relaxations of candidate slabs, 3 runs (at most 96 atoms): from 51 s (1 face) to 3.1 min (13 faces) on 16 vCPUs (AMD EPYC), summing to 4.8 min.", "r²SCAN relaxation in a fixed cell, 5 runs (spin-polarised, cell with vacuum): from 43 s (20 atoms, 45 k-points, 4 steps) to 6.4 min (40 atoms, 25 k-points, 7 steps) on 16 vCPUs, summing to 14 min.", "r²SCAN single point, 10 runs (spin-polarised): from 51 s (20 atoms, 98 k-points, cell with vacuum) to 5.3 min (20 atoms, 588 k-points) on 16 vCPUs, summing to 30 min.", "Together these used 13 vCPU-hours.", "These runs were for 5 cuts of its faces together."]}}